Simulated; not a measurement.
{"formula": "Y3InO6", "space_group": "Cmc2_1", "property": "band gap under pressure", "method": {"name": "r²SCAN, from cells of slightly less and more volume with the shape and atoms relaxed, at 0 K", "program": "dft", "known_error": "In our tests of r²SCAN on nine mostly stiff crystals without moments, the gap's dE/d ln V was on average 1.0 eV from the measured one and its dE/dP 7 meV per GPa, though a soft crystal's error per GPa can be many times that."}, "notes": ["The remaining notes are on the crystal's structure and ground state.", "The gap in r²SCAN is typically 20 to 30% too narrow, by our tests."], "caution": "Some of these results are doubtful; see the notes after them.", "structure": {"cell": {"a": 8.9, "b": 11.124, "c": 5.56}, "sites": [["Y", "4a", 0, 0.1009, 0], ["Y", "8b", 0.1969, 0.3927, 0.0539], ["In", "4a", 0, 0.3209, 0.5692], ["O", "4a", 0, 0.2806, 0.2146], ["O", "4a", 0, 0.4756, 0.7862], ["O", "8b", 0.1608, 0.0187, 0.2756], ["O", "8b", 0.1637, 0.2349, 0.7743]], "relaxed_in": "r²SCAN", "starting_structure": "a calculated one from the Alexandria database"}, "values": {"gap_slope_with_pressure_meV_per_GPa": null, "gap_slope_with_log_volume_eV": null, "least_direct_gap_slope_with_log_volume_eV": null, "hydrostatic_bulk_modulus_GPa": null}, "ground_state": {"method": "r²SCAN", "program": "dft", "energy_above_hull_meV_per_atom": 57, "band_gap_eV": 3.05, "magnetic_order": "none"}, "notes_on_the_results": {"notes": ["Under pressure the structure rearranges, with atoms moving by up to 0.26 Å, so the numbers that follow may be far off, and don't count as results. With 2% less and more volume (steps of 0.02 in ln V), and the shape and atoms relaxed, the pressure changes by +2.31 and −2.73 GPa, which is a bulk modulus of 126 GPa. Each 1% of volume changes a by 0.21%, b by 0.58% and c by 0.21%. The r²SCAN gap changes by −132 meV when squeezed and by +21 meV when stretched. Those make no single slope. The squeezed side alone gives a dE/d ln V of 6.60 eV and the stretched side 1.05, and neither counts as a result. The least direct gap changes by −161 meV when squeezed and by +23 meV when stretched. Those make no single slope. The squeezed side alone gives a dE/d ln V of 8.06 eV and the stretched side 1.13, and neither counts as a result.", "Its elastic constants didn't settle whether the structure is mechanically stable, and these results are for it with its symmetry kept.", "The remaining notes are on the crystal's structure and ground state.", "Another structure of this formula, one built by analogy in space group R-3, lies 49 meV per atom below the crystal."]}, "run_times": {"this_property": ["r²SCAN relaxation in a fixed cell, 8 runs (20 atoms, 180 k-points): from 17 s (1 step) to 81 s (7 steps) on 16 vCPUs (AMD EPYC), summing to 5.7 min.", "r²SCAN single point with band energies, 2 runs (20 atoms, 36 k-points): 20 s (bands at 21 k-points) and 21 s (bands at 20 k-points) on 4 vCPUs (AMD EPYC).", "r²SCAN single point with band energies (20 atoms, 36 k-points, bands at 41 k-points): 12 s on 16 vCPUs (AMD EPYC).", "Together these used 97 vCPU-minutes."]}}